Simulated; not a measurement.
{"formula": "Pu7O12", "space_group": "R-3", "property": "relaxed structure and formation energy", "method": {"name": "r²SCAN+U (U = 1 eV on Pu)", "program": "dft", "known_error": "On 18 oxides and halides of Np and Pu in our tests, each left out of the fit of its elements' energies, it missed measured formation enthalpies by 0.04 eV per atom on average, but, partly against estimated enthalpies, it put some halides 0.05 to 0.27 too low."}, "notes": ["A learned potential took the relaxation's first steps, and DFT finished it. No distortion of lower symmetry was looked for, except any that an order of spins or orbitals brings, so the crystal may be unstable against one.", "The values with spin–orbit coupling rest on a further run, with no atom moved and the spins started along c. All the others leave it out.", "The hull is built from a list of measured and predicted phases of these elements, in the same method. Most of those were relaxed by a learned potential and then loosely by DFT, which in a few left the potential's cell as it was.", "The energies of the metals with a U, and of O₂, F₂ and Cl₂, each have a shift that is fitted to measured formation enthalpies.", "The density takes Pu's mass number as 244.", "The states at the Fermi level are averaged over about 0.1 eV.", "A label such as Pu1 counts that element's sites, in the structure's order.", "The formation energy is relative to Pu's fitted energy and O₂'s fitted energy.", "Our list of phases has no other structure of this formula, so none was compared.", "The moments on plutonium are the spins alone, without the orbital moment, which opposes the spin and is usually as large or larger. The real moments on plutonium, and their order, may be quite different, or they may vanish.", "Plutonium has no stable isotope, so this crystal is radioactive.", "The formation energy isn't corrected for spin–orbit coupling.", "r²SCAN+U can choose the wrong magnetic order, or give one to a crystal that really has none."], "caution": "Some of these results are doubtful; see the notes after them.", "values": {"formation_energy_eV_per_atom": -3.558, "energy_above_hull_meV_per_atom": 3, "band_gap_eV": 0.0, "states_at_fermi_level_per_eV_per_atom": 0.83, "unenhanced_sommerfeld_coefficient_mJ_per_K2_per_mol_of_atoms": 1.95, "density_g_per_cm3": 10.92, "volume_Å3_per_atom": 15.21, "magnetic_order": "ferromagnetic", "kind_of_order_is_decided_in_this_method": true, "net_moment_μB_per_formula_unit": 32.0, "band_gap_with_spin_orbit_eV": 0.0, "states_at_fermi_level_with_spin_orbit_per_eV_per_atom": 0.83, "dimensions_of_bonding": 3, "is_polar": false, "nearest_neighbours_Å": {"Pu–O": 2.25}, "neighbours": {"Pu1": "6 O at 2.25 Å [PuO₆ octahedron, angles 78 to 102°]", "Pu2": "7 O at 2.30 to 2.56 Å", "O1": "4 Pu at 2.30 to 2.43 Å", "O2": "4 Pu (1 at 2.25, 2 at 2.34 and 1 at 2.56 Å)"}, "shortest_distances_of_other_pairs_Å": {"Pu–Pu": 3.73}, "lowest_mixture_of_other_formulas": [{"formula": "Pu5O9", "space_group": "P-1", "share_of_atoms": 0.737, "formation_energy_eV_per_atom": -3.58, "structure_is_by_analogy": true}, {"formula": "Pu2O3", "space_group": "Ia-3", "share_of_atoms": 0.263, "formation_energy_eV_per_atom": -3.512, "structure_is_from": "the Materials Project"}], "energy_above_that_mixture_meV_per_atom": 3}, "structure": {"cell": {"a": 10.243, "c": 9.539}, "sites": [["Pu", "3a", 0, 0, 0], ["Pu", "18f", 0.0472, 0.2545, 0.6539], ["O", "18f", 0.0367, 0.2242, 0.4011], ["O", "18f", 0.041, 0.2143, 0.8956]], "relaxed_in": "r²SCAN+U (U = 1 eV on Pu)", "before_relaxation": {"source": "a guess, made by putting other elements into another crystal's structure, and relaxing or resizing it with learned potentials", "space_group": "R-3", "cell": {"a": 10.184, "c": 9.438}, "sites": [["Pu", "3a", 0, 0, 0], ["Pu", "18f", 0.0473, 0.2523, 0.6561], ["O", "18f", 0.0378, 0.2226, 0.3996], ["O", "18f", 0.0416, 0.217, 0.8957]]}}, "notes_on_the_results": {"notes": ["Through its 6 O, Pu1 shares edges with 6 Pu, and corners with 6 Pu (Pu–O–Pu 126°). Through its 7 O, Pu2 shares edges with 9 Pu, and corners with 3 Pu.", "The relaxed crystal is itself among the listed phases, one built by analogy with a form of Ce₇O₁₂.", "An order of the f orbitals shifts atoms by up to 0.02 Å, which is averaged out in the structure that is given. Before that averaging, half of Pu2 has 7 O at 2.30 to 2.53 Å and half has 7 O at 2.30 to 2.60 Å.", "Occupations of the f shells' natural orbitals, out of 1 for each spin, with U = 1 eV on Pu: Pu1, majority 0.99 × 4, 0.20 × 3 and minority 0.13, 0.08 × 2, 0.04, 0.03 × 2, 0.00; Pu2, majority 0.99 × 3, 0.98, 0.67, 0.13, 0.08 and minority 0.08, 0.04, 0.03 × 3, 0.02 × 2. These 5f orbitals are found without spin–orbit coupling, which would mix them, so the real states are combinations of them.", "The electrons with a U may settle in several states, and this is the lowest that a search found in this cell. The orbitals with a U have less symmetry than the starting structure, and the atoms were free to follow.", "The crystal comes out as a metal with its U, which suits insulators: a U favours moments, and an order of charges or orbitals that would open a gap can be missed."]}, "run_times": {"relaxation_and_ground_state": ["The learned potential PET-OMat, first guess at the structure, which DFT may not use (19 atoms): 13 s on 4 vCPUs (AMD EPYC).", "r²SCAN+U single point, 6 runs (19 atoms, spin-polarised): from 1.8 min (3×3×3 k-mesh, light settings) to 7.7 min (54 k-points) on 4 vCPUs (Intel Xeon), summing to 27 min.", "r²SCAN+U single point, 17 runs (spin-polarised): from 70 s (19 atoms, 100 k-points, light settings) to 47 min (76 atoms, 32 k-points, light settings) on 16 vCPUs (Intel Xeon), summing to 2.2 h.", "r²SCAN+U single point (76 atoms, 128 k-points, spin-polarised): 1.8 h on 32 vCPUs (AMD EPYC).", "r²SCAN+U search for the lowest filling of the orbitals, 3 runs (19 atoms, 3×3×3 k-mesh, spin-polarised, light settings): 1.8 to 6.5 min each on 4 vCPUs, summing to 11 min.", "r²SCAN+U relaxation, 7 runs (19 atoms, spin-polarised): from 5.1 min (162 k-points, 2 steps) to 31 min (162 k-points, 14 steps) on 16 vCPUs (Intel Xeon), summing to 2.2 h.", "r²SCAN+U relaxation (19 atoms, 162 k-points, spin-polarised, 24 steps): 3.1 h on 32 vCPUs (Intel Xeon).", "r²SCAN+U relaxation, with its SCF unconverged (76 atoms, 48 k-points, spin-polarised, 5 steps): 4.6 h on 32 vCPUs (Intel Xeon).", "r²SCAN+U relaxation, with its SCF unconverged (19 atoms, 162 k-points, spin-polarised, 4 steps): 49 min on 16 vCPUs (Intel Xeon).", "r²SCAN+U relaxation, out of memory, 2 runs (76 atoms, 48 k-points, spin-polarised): 13 s and 1.7 h (1 step) on 32 vCPUs (Intel Xeon).", "r²SCAN+U single point with band energies, 2 runs (19 atoms, 8×8×8 k-mesh, spin-polarised): 10 min (bands at 138 k-points) and 11 min (bands at 22 k-points) on 16 vCPUs (Intel Xeon).", "r²SCAN+U single point with density of states (19 atoms, 81 k-points, 648-point k-mesh for the density of states, spin-polarised): 3.5 min on 16 vCPUs (Intel Xeon).", "r²SCAN+U+SOC single point with density of states (19 atoms, 81 k-points, 648-point k-mesh for the density of states): 28 min on 32 vCPUs (Intel Xeon).", "Together these used 467 vCPU-hours."]}}